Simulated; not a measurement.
{"material": "amorphous SiO₂/largely crystalline HfO₂ with an oxide layer of 75% Dy and 25% Tl", "family": "dipole layers between amorphous silica and largely crystalline hafnia", "design": {"dopant": "Tl", "codopant": "Dy", "share": 75}, "added_cations_1e14_per_cm2": {"Dy": 5.44, "Tl": 1.81}, "method": "Learned potentials made this structure. NEP89 quenched the two films, and PET-MAD relaxed them, and then, with every mass set to 25 u, melted the middle of the stack at 5000 K, held it at 3200 K for 4.5 ps, cooled it to 1400 K in 9 ps and then to 100 K, and relaxed it. r²SCAN in our DFT code at 500 eV (PAW, Γ point, dipole correction) then relaxed it for up to 12 steps, towards 0.12 eV/Å. Atoms tagged 0 stayed where the potentials put them, and those tagged 2 moved as one body. The undoped stacks' and crystalline oxides' values were calculated beforehand in our DFT code, with the same PAW files. A threshold shift is the vacuum step of a blank, which is the same stack with a layer of HfO₂, less this stack's. The learned potential is poor for open 4f shells, so it melted Y in place of Dy, and only the DFT relaxation tells the two apart. There Dy is trivalent, with its 4f electrons held in the core, so their levels are left out of the gap.", "check_against_measurements": "This method missed its check: for six elements, differences between mean shifts were 0.32 V off, where 0.25 was allowed and predicting no change gives 0.44. That supports a large change's direction, and not its size. The other quantities are unchecked. Measured with Dy alone, in other stacks: about −0.25 V from a 1 nm cap, of which an unknown share reached the interface (Van Elshocht et al., Journal of Vacuum Science and Technology B 27, 209, 2009). No measured shift was compared for Tl.", "limits": "There is no silicon channel, gate metal or fixed charge, and the layer was put at the interface by hand. The potentials have no explicit long-range electrostatics. PET-MAD's energies favour large dipoles more than r²SCAN's do, so it probably exaggerates differences between layers. The slab's free faces can set its gap. The melt's height is fixed by an assumed volume for each oxide, which the added thickness mostly repeats.", "note": "This is one small glass. Its step scatters from glass to glass by 0.6 to 1.2 V, depending on the layer, so only the mean of many is a prediction. A state's shares are as our DFT code divides it among the atoms, and another division would give other shares.", "caution": "Some of these results are doubtful; see the notes after them.", "zero_of_the_shifts": "The blank only adds HfO₂ to HfO₂, which should shift nothing, yet its vacuum step lies 0.26 ± 0.05 V from that of the stack with no layer, for an unknown cause. So the zero of these shifts is unsure by about that much, and those from the blank were mostly more negative than the measured ones.", "threshold_shift_of_all_cells_V": {"mean": -0.504, "standard_error": 0.078, "cells": 124, "mean_from_the_stack_with_no_layer": -0.222}, "r2SCAN": {"vacuum_step_hafnia_less_silica_eV": -1.257, "slab_gap_eV": 4.155, "highest_filled_state_shares": {"O": 0.86, "Si": 0.01, "Hf": 0.01, "Dy": 0.01, "Tl": 0.1}, "lowest_empty_state_shares": {"O": 0.41, "Si": 0.0, "Hf": 0.43, "Dy": 0.01, "Tl": 0.16}, "threshold_shift_V": -1.129, "largest_force_left_eV_per_angstrom": 0.374, "dopants": {"Dy": {"effective_coordination_number": 5.98, "oxygen_bond_angstrom": 2.321, "share_of_its_oxygens_on_Si": 0.53, "share_of_its_oxygens_on_Hf": 0.57}, "Tl": {"effective_coordination_number": 4.06, "oxygen_bond_angstrom": 2.769, "share_of_its_oxygens_on_Si": 0.33, "share_of_its_oxygens_on_Hf": 0.67}}, "Si_O_Si_bridges": 41, "oxygens_on_one_Si": 14, "O_O_bonds": 0}, "structure_from_the_learned_potentials": {"cell_angstrom": [10.5, 10.5, 29.0], "elements": "O Si Si Si O O O Si O O O Si Si O Si O Si Si Si O Si O O Si O O O Si Si O O O O O Si O O Si O O Si O O O O Si O O Si O O O O Si O Si O O O Si Si O O Si O O O O O O O O Hf O O Hf O O O O Hf O O Hf Hf O Hf O O O Hf O Hf O O O O O Hf O Hf O O O Hf O O Hf O O Hf Hf O O Hf O O O O Hf Hf O O O O Hf O Hf O O Hf O O O Hf O O O Hf O Hf O O Hf Dy O O Dy O Dy O Tl Dy Dy O O Tl O O Dy O O", "tags": "111000111110010001101110010110011100010110000011001010110000011100100001212122111212211222111112212121112212111121222211221111222212112222221121111111111111111111", "positions_angstrom": [[4.375, 3.728, 12.284], [3.459, 4.528, 11.215], [6.34, 7.464, 9.132], [1.159, 3.825, 5.902], [6.919, 7.622, 5.918], [6.469, 1.469, 6.139], [10.104, 4.086, 9.796], [9.509, 2.72, 10.445], [9.804, 9.286, 12.887], [7.944, 0.162, 11.406], [5.408, 8.582, 9.907], [8.874, 3.632, 6.227], [10.361, 4.846, 8.402], [9.142, 1.244, 13.645], [3.841, 4.795, 5.706], [1.033, 4.197, 7.488], [7.846, 0.888, 6.816], [7.385, 0.959, 9.989], [4.607, 10.054, 9.887], [4.77, 3.497, 5.307], [8.062, 7.063, 11.512], [10.036, 1.319, 9.833], [3.868, 1.924, 15.871], [8.081, 8.376, 6.801], [1.217, 0.791, 8.139], [8.972, 6.05, 12.435], [1.856, 8.238, 7.319], [8.558, 10.402, 12.936], [0.417, 0.032, 9.328], [8.982, 2.022, 6.521], [10.392, 9.069, 8.771], [3.456, 6.17, 11.111], [3.631, 8.408, 12.567], [7.137, 7.798, 12.625], [2.26, 1.358, 7.036], [3.602, 4.779, 7.305], [3.718, 9.927, 8.529], [10.369, 2.295, 13.437], [2.317, 4.683, 5.113], [7.888, 2.503, 10.315], [5.124, 1.182, 15.162], [7.567, 8.204, 8.361], [1.594, 2.268, 5.887], [10.159, 4.002, 5.276], [4.715, 6.122, 5.384], [6.066, 3.047, 6.19], [1.143, 7.49, 11.812], [5.81, 0.689, 9.937], [0.318, 7.854, 7.795], [0.245, 6.421, 8.568], [0.816, 9.92, 10.81], [8.157, 9.908, 6.26], [7.564, 9.838, 14.123], [4.162, 3.597, 8.247], [9.936, 3.004, 11.982], [2.76, 7.161, 12.218], [7.372, 3.883, 5.665], [3.384, 2.216, 7.848], [7.768, 0.681, 8.402], [3.17, 9.232, 7.153], [5.41, 7.195, 6.394], [3.986, 3.972, 9.772], [7.078, 6.553, 10.288], [0.037, 8.673, 11.519], [5.585, 6.609, 7.909], [2.811, 0.039, 6.259], [3.646, 0.125, 11.018], [9.612, 7.793, 6.674], [8.996, 4.578, 7.55], [4.389, 8.449, 6.462], [5.712, 3.369, 7.762], [4.979, 7.47, 15.166], [4.235, 10.404, 23.458], [6.26, 6.686, 17.912], [5.707, 10.405, 22.073], [6.378, 10.476, 19.362], [2.942, 8.661, 23.83], [8.227, 6.903, 21.879], [5.264, 10.101, 15.61], [0.669, 6.922, 17.996], [1.21, 3.274, 19.487], [8.231, 3.404, 21.88], [2.388, 8.204, 15.566], [4.235, 3.404, 23.461], [6.819, 5.157, 22.365], [1.158, 3.41, 17.518], [3.29, 6.354, 15.37], [5.702, 6.905, 22.071], [0.136, 1.654, 23.881], [0.136, 8.655, 23.884], [7.54, 10.451, 16.312], [6.536, 9.417, 17.635], [7.966, 2.899, 18.882], [10.484, 6.802, 15.265], [4.136, 5.554, 19.845], [2.982, 10.405, 21.872], [5.383, 8.653, 23.886], [4.867, 1.002, 13.569], [9.487, 3.404, 23.461], [1.485, 5.162, 20.17], [1.569, 5.159, 22.359], [1.716, 1.418, 20.154], [4.689, 4.751, 16.018], [2.025, 9.585, 17.8], [1.572, 1.656, 22.358], [0.451, 6.908, 22.068], [6.529, 1.896, 20.196], [6.822, 1.654, 22.366], [3.356, 3.231, 18.806], [1.629, 8.541, 20.241], [0.709, 8.324, 16.612], [2.432, 6.79, 19.306], [5.707, 3.405, 22.074], [9.772, 2.977, 19.518], [1.571, 8.657, 22.356], [0.456, 10.406, 22.067], [0.134, 5.156, 23.884], [5.38, 5.156, 23.887], [6.0, 3.614, 18.218], [4.978, 3.719, 19.92], [9.485, 6.905, 23.461], [8.233, 10.398, 21.88], [6.605, 5.081, 20.276], [9.239, 7.997, 10.814], [7.732, 5.832, 15.368], [2.655, 10.192, 19.619], [2.98, 3.407, 21.877], [9.49, 10.402, 23.46], [8.193, 5.157, 23.834], [8.196, 1.657, 23.836], [3.194, 3.526, 16.788], [2.94, 5.161, 23.83], [2.075, 4.714, 15.617], [9.274, 9.217, 16.209], [6.82, 8.655, 22.364], [2.975, 6.914, 21.875], [0.454, 3.407, 22.068], [2.943, 1.658, 23.829], [4.232, 6.906, 23.459], [5.384, 1.654, 23.887], [5.675, 6.905, 19.768], [4.49, 0.232, 18.962], [8.193, 8.654, 23.837], [6.568, 5.125, 16.787], [0.497, 5.135, 12.761], [8.382, 4.178, 17.375], [10.264, 3.647, 14.355], [5.382, 8.958, 13.598], [2.443, 6.158, 13.463], [4.266, 8.712, 17.093], [7.862, 1.032, 18.078], [6.71, 3.778, 13.136], [8.59, 7.532, 14.496], [3.212, 1.757, 12.35], [6.612, 1.691, 15.602], [4.071, 8.166, 19.361], [9.448, 8.062, 19.809], [6.676, 8.677, 20.255], [1.306, 1.642, 13.366], [10.345, 4.812, 16.314], [3.242, 6.617, 17.436], [1.961, 3.999, 11.55]]}, "structure_after_r2SCAN": {"cell_angstrom": [10.5, 10.5, 29.0], "elements": "O Si Si Si O O O Si O O O Si Si O Si O Si Si Si O Si O O Si O O O Si Si O O O O O Si O O Si O O Si O O O O Si O O Si O O O O Si O Si O O O Si Si O O Si O O O O O O O O Hf O O Hf O O O O Hf O O Hf Hf O Hf O O O Hf O Hf O O O O O Hf O Hf O O O Hf O O Hf O O Hf Hf O O Hf O O O O Hf Hf O O O O Hf O Hf O O Hf O O O Hf O O O Hf O Hf O O Hf Dy O O Dy O Dy O Tl Dy Dy O O Tl O O Dy O O", "tags": "111000111110010001101110010110011100010110000011001010110000011100100001212122111212211222111112212121112212111121222211221111222212112222221121111111111111111111", "positions_angstrom": [[4.358, 3.77, 12.311], [3.391, 4.422, 11.177], [6.329, 7.465, 9.117], [1.159, 3.825, 5.902], [6.919, 7.622, 5.918], [6.469, 1.469, 6.139], [10.097, 4.066, 9.791], [9.493, 2.697, 10.423], [9.746, 9.117, 12.8], [7.948, 0.07, 11.337], [5.419, 8.594, 9.915], [8.874, 3.632, 6.227], [10.361, 4.846, 8.402], [9.079, 1.033, 13.651], [3.841, 4.795, 5.706], [1.033, 4.197, 7.488], [7.846, 0.888, 6.816], [7.367, 0.926, 9.977], [4.574, 10.071, 9.898], [4.77, 3.497, 5.307], [8.07, 6.905, 11.381], [10.012, 1.317, 9.776], [3.752, 1.816, 15.022], [8.081, 8.376, 6.801], [1.217, 0.791, 8.139], [8.96, 5.895, 12.314], [1.856, 8.238, 7.319], [8.509, 10.224, 12.856], [0.41, 0.036, 9.323], [8.982, 2.022, 6.521], [10.392, 9.069, 8.771], [3.297, 6.025, 10.815], [3.6, 8.306, 12.182], [7.118, 7.611, 12.489], [2.26, 1.358, 7.036], [3.602, 4.779, 7.305], [3.718, 9.927, 8.529], [10.29, 2.115, 13.406], [2.317, 4.683, 5.113], [7.865, 2.472, 10.314], [5.095, 0.882, 14.767], [7.567, 8.204, 8.361], [1.594, 2.268, 5.887], [10.159, 4.002, 5.276], [4.715, 6.122, 5.384], [6.066, 3.047, 6.19], [1.08, 7.413, 11.601], [5.793, 0.681, 9.933], [0.318, 7.854, 7.795], [0.245, 6.421, 8.568], [0.741, 9.912, 10.813], [8.157, 9.908, 6.26], [7.509, 9.609, 14.0], [4.162, 3.597, 8.247], [9.896, 2.869, 11.973], [2.682, 7.079, 11.901], [7.372, 3.883, 5.665], [3.384, 2.216, 7.848], [7.768, 0.681, 8.402], [3.17, 9.232, 7.153], [5.41, 7.195, 6.394], [3.992, 3.82, 9.792], [7.049, 6.445, 10.18], [-0.025, 8.59, 11.403], [5.585, 6.609, 7.909], [2.811, 0.039, 6.259], [3.568, 0.189, 10.967], [9.612, 7.793, 6.674], [8.996, 4.578, 7.55], [4.389, 8.449, 6.462], [5.712, 3.369, 7.762], [5.056, 7.194, 14.81], [4.077, 9.866, 22.983], [6.158, 6.297, 17.526], [5.549, 9.867, 21.598], [6.375, 10.021, 18.892], [2.784, 8.123, 23.356], [8.069, 6.365, 21.404], [4.715, 9.865, 15.184], [0.549, 6.457, 17.531], [1.195, 2.77, 18.985], [8.072, 2.866, 21.405], [2.437, 7.844, 15.188], [4.077, 2.866, 22.986], [6.661, 4.619, 21.89], [1.072, 3.133, 17.054], [3.394, 6.036, 14.97], [5.544, 6.367, 21.596], [-0.022, 1.116, 23.406], [-0.023, 8.117, 23.409], [7.788, 10.299, 16.085], [6.575, 9.148, 17.056], [7.918, 2.647, 18.875], [10.444, 6.468, 14.82], [4.037, 5.004, 19.376], [2.824, 9.867, 21.398], [5.225, 8.115, 23.412], [5.176, 0.79, 13.145], [9.329, 2.866, 22.987], [1.364, 4.646, 19.708], [1.41, 4.621, 21.884], [1.66, 0.898, 19.688], [4.656, 4.412, 15.707], [1.986, 9.144, 17.399], [1.414, 1.118, 21.883], [0.293, 6.369, 21.594], [6.336, 1.403, 19.792], [6.664, 1.116, 21.892], [3.272, 2.674, 18.23], [1.486, 8.028, 19.775], [0.741, 7.934, 16.182], [2.323, 6.287, 18.875], [5.549, 2.867, 21.599], [9.783, 2.401, 19.082], [1.413, 8.119, 21.882], [0.298, 9.868, 21.593], [-0.024, 4.618, 23.409], [5.222, 4.618, 23.412], [5.954, 3.074, 17.785], [4.84, 3.153, 19.394], [9.327, 6.367, 22.986], [8.075, 9.86, 21.406], [6.549, 4.498, 19.805], [9.182, 7.903, 10.697], [7.868, 5.414, 15.262], [2.601, 9.666, 19.207], [2.822, 2.869, 21.402], [9.332, 9.864, 22.985], [8.035, 4.619, 23.36], [8.038, 1.119, 23.361], [3.042, 3.222, 16.214], [2.782, 4.622, 23.355], [2.036, 4.449, 15.05], [9.387, 8.902, 15.918], [6.662, 8.117, 21.889], [2.817, 6.376, 21.4], [0.296, 2.869, 21.594], [2.785, 1.119, 23.355], [4.074, 6.368, 22.984], [5.226, 1.116, 23.412], [5.517, 6.412, 19.351], [4.461, -0.35, 18.495], [8.035, 8.116, 23.362], [6.543, 4.678, 16.53], [0.515, 4.994, 12.937], [8.327, 3.984, 17.421], [10.109, 3.417, 14.352], [5.329, 8.787, 13.276], [2.472, 6.073, 13.154], [4.223, 8.394, 16.688], [7.902, 0.72, 17.887], [6.705, 3.505, 12.875], [8.445, 7.243, 14.312], [3.208, 1.727, 12.452], [6.508, 1.288, 15.46], [3.942, 7.664, 19.017], [9.325, 7.532, 19.307], [6.549, 8.184, 19.758], [1.228, 1.471, 13.353], [10.116, 4.639, 16.21], [3.142, 6.199, 17.03], [1.953, 3.789, 11.593]]}, "notes_on_the_results": {"known_limit": "Where our DFT code holds a lanthanide's 4f shell in the core, it uses pslibrary's PAW files with an added f projector. That projector was set by agreement with VASP, so a repeat in VASP isn't wholly independent. "}, "run_times": ["melt and quench of 2 cells with the learned potential PET-MAD, 64 runs (162 atoms): 2,609 to 7,715 s each on 4 vCPUs (AMD EPYC, Intel Xeon).", "r²SCAN relaxation in our DFT code, 124 runs (162 atoms): 99 to 851 s each on 16 vCPUs (AMD EPYC, Intel Xeon).", "HSE06 single point in our DFT code, 4 runs (162 atoms): 441 to 795 s each on 16 vCPUs (AMD EPYC, Intel Xeon)."]}